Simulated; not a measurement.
{"formula": "Ca8RhPt2", "space_group": "Cm", "property": "Bader charges", "method": {"name": "r²SCAN, with Bader's analysis of the density", "program": "our DFT code", "known_error": "In our tests on over 100 crystals, our DFT code's and VASP's mean charges of an element differed by 0.01 e in the median, and by about 0.3 e at most, in perchlorates, where our DFT code's match a calculation with all the electrons."}, "notes": ["Sites are numbered by element in the order of the structure's list, and are given only where an element's atoms differ by 0.05 e or more.", "A Bader charge is not an oxidation state: in a salt it's usually smaller, and in an alloy it also counts how the atoms share the space.", "Our own script averages the atoms' charges, and gives any maximum of the density on a bond between two like atoms of a non-metal or metalloid to those atoms.", "Electrons between the atoms, as in an electride, count as an atom's unless the density has a maximum there.", "The values leave out spin–orbit coupling."], "structure": {"cell": {"a": 8.689, "b": 12.76, "c": 6.211, "beta": 108.58}, "sites": [["Ca", "2a", 0, 0, 0], ["Ca", "2a", 0.29, 0, 0.6145], ["Ca", "4b", 0.1359, 0.2896, 0.7937], ["Ca", "4b", 0.3456, 0.3689, 0.3802], ["Ca", "4b", 0.4395, 0.1334, 0.1852], ["Rh", "2a", 0.6367, 0, 0.9913], ["Pt", "4b", 0.1513, 0.1837, 0.3138]], "relaxed_in": "r²SCAN", "starting_structure": "a calculated one from the Alexandria database"}, "values": {"mean_charges_e": {"Ca": 1.12, "Rh": -2.95, "Pt": -2.99}, "charges_of_unlike_sites_e": {"Ca1": 1.2, "Ca2": 1.21, "Ca3": 1.19, "Ca4": 0.97, "Ca5": 1.1}, "mean_basin_volumes_Å3": {"Ca": 19.9, "Rh": 54.9, "Pt": 56.1}}, "ground_state": {"method": "r²SCAN", "program": "our DFT code", "energy_above_hull_meV_per_atom": 85, "magnetic_order": "none"}, "run_times": {"this_property": ["Our DFT code, r²SCAN single point with Bader charges (11 atoms, 288 k-points): 26 s on 16 vCPUs (Intel Xeon)."]}}